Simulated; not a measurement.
{"formula": "Fe4B3", "space_group": "Pnma", "property": "plasma frequency and Fermi velocity", "method": {"name": "r²SCAN", "program": "The DFT code and BoltzTraP2 26.3.1", "known_error": "In our tests on 28 metals, its plasma frequencies missed the measured ones by 13% in the median and were mostly too high, most of all in the magnets Fe and FeSn, at 1.7 and 2.6 times the measured."}, "notes": ["BoltzTraP2 interpolated the bands from 160 irreducible k-points. The sums over the Fermi surface are at 300 K, without spin–orbit coupling. The plasma frequency is Drude's, unscreened. All electrons are taken to have one mean free path λ, which isn't calculated. Correlations that make electrons heavier are left out.", "These are the figures of the magnetic order that is given, and can change much with that order.", "The remaining notes are on the crystal's structure and ground state.", "r²SCAN puts the magnetic metals Cr, Fe and Co too low in energy beside many of their compounds, so one that has been made can seem unstable, most of all where that element is among its competing phases.", "r²SCAN can give a metal moments that are too large, or that the real one lacks, and can choose the wrong order."], "values": {"plasma_frequency_eV": 2.73, "rms_fermi_velocity_1e5_m_per_s": 2.46, "resistivity_times_mean_free_path_1e-16_ohm_m2": 18.1, "lowest_plasma_frequency_eV": 1.91, "highest_plasma_frequency_eV": 3.22, "resistivity_times_mean_free_path_along_best_axis_1e-16_ohm_m2": 14.4, "resistivity_times_mean_free_path_along_worst_axis_1e-16_ohm_m2": 36.1, "spin_polarisation_of_current_percent": 16}, "structure": {"cell": {"a": 12.253, "b": 2.937, "c": 6.695}, "sites": [["Fe", "4c", 0.0484, 0.25, 0.2498], ["Fe", "4c", 0.1273, 0.25, 0.6579], ["Fe", "4c", 0.3022, 0.25, 0.8746], ["Fe", "4c", 0.3469, 0.25, 0.4797], ["B", "4c", 0.0226, 0.25, 0.9384], ["B", "4c", 0.239, 0.25, 0.1736], ["B", "4c", 0.4629, 0.25, 0.9797]], "relaxed_in": "r²SCAN", "starting_structure": "a guess, made by putting other elements into another crystal's structure, and relaxing or resizing it with learned potentials"}, "ground_state": {"method": "r²SCAN", "program": "dft", "energy_above_hull_meV_per_atom": 15, "magnetic_order": "ferromagnetic"}, "notes_on_the_results": {"notes": ["The plasma frequency is 3.22 eV along c, 2.88 along b and 1.91 along a, with a root mean square of 2.73.", "The resistivity times λ is 14.4 × 10⁻¹⁶ Ω m² along b, 14.6 along c and 36.1 along a, with a harmonic mean of 18.1.", "The mean plasma frequency is 2.08 eV for the majority spin and 1.76 eV for the minority spin, which add in squares. In these sums the two spins have 0.13 and 0.27 states per eV and atom, with root-mean-square velocities of 3.29 and 1.93 × 10⁵ m/s. With one relaxation time, the current's spin polarisation is 16%, in favour of the majority spin."]}, "run_times": {"this_property": ["r²SCAN single point with band energies, 4 runs (28 atoms, 360 k-points, spin-polarised): from 38 s to 2.3 min (both of those: bands at 160 k-points) on 16 vCPUs, summing to 6.2 min.", "BoltzTraP2, band interpolation and Boltzmann transport, 2 runs (28 atoms): 4 s (25 bands, 70 irreducible k-points) and 5 s (26 bands, 160 irreducible k-points) on 4 vCPUs (AMD EPYC).", "Together these used 1.7 vCPU-hours."]}}